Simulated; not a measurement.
{"formula": "Al3BC3", "space_group": "P6_3/mmc", "property": "dielectric response", "method": {"name": "r²SCAN perturbation theory, at 0 K", "program": "dft", "known_error": "In our tests against measurements, in r²SCAN, electronic permittivities of main-group and closed-shell compounds were typically 4% too high (65 crystals), and static ones under 20 were 4% off (85, mostly measured at room temperature)."}, "notes": ["The indices and the reflectance, at normal incidence, hold well below the gap and above the vibrations, and the polarisability is by Clausius and Mossotti's relation. A single permittivity is a mean over directions, and the single index and the reflectance follow from the mean electronic permittivity. The principal indices are listed lowest first, and the birefringence is their spread.", "Tensors have x along a and y in the plane of a and b, and a Born tensor is that of the atom at its site's listed position, with a row for each direction of the field. An element's sites are numbered in the structure's order.", "The listed frequencies are harmonic, at Γ and transverse, with each degenerate set given once. Stability away from Γ wasn't calculated.", "The remaining notes are on the crystal's structure and ground state.", "The gap in r²SCAN is typically 20 to 30% too narrow, by our tests."], "caution": "Some of these results are doubtful; see the notes after them.", "values": {"static_permittivity": 14.9, "electronic_permittivity": 6.15, "ionic_permittivity": 8.7, "refractive_index": 2.48, "principal_refractive_indices": [2.296, 2.296, 2.811], "birefringence": 0.514, "reflectance_below_the_gap": 0.181, "electronic_polarisability_Å3_per_formula_unit": 12.0, "static_permittivity_tensor": [[8.51, 0, 0], [0, 8.51, 0], [0, 0, 27.5]], "electronic_permittivity_tensor": [[5.27, 0, 0], [0, 5.27, 0], [0, 0, 7.9]], "born_charges_e": [{"site": "Al1", "mean": 2.69, "tensor": [[2.47, 0, 0], [0, 2.47, 0], [0, 0, 3.13]]}, {"site": "Al2", "mean": 2.47, "tensor": [[2.43, 0, 0], [0, 2.43, 0], [0, 0, 2.55]]}, {"site": "B", "mean": 1.29, "tensor": [[-0.07, 0, 0], [0, -0.07, 0], [0, 0, 4.01]]}, {"site": "C1", "mean": -3.06, "tensor": [[-2.69, 0, 0], [0, -2.69, 0], [0, 0, -3.79]]}, {"site": "C2", "mean": -2.93, "tensor": [[-2.29, 0, 0], [0, -2.29, 0], [0, 0, -4.23]]}], "infrared_active_frequencies_cm-1": [178, 257, 464, 483, 655, 731, 751, 1569], "permittivity_that_each_adds": [5.02, 0.0, 0.54, 0.57, 0.93, 0.69, 0.68, 0.27], "other_optical_frequencies_cm-1": [44, 162, 177, 192, 235, 259, 357, 430, 463, 552, 585, 585, 655, 732, 847, 1043, 1044, 1658], "highest_polar_longitudinal_frequency_cm-1": 1658}, "structure": {"cell": {"a": 3.411, "c": 15.781}, "sites": [["Al", "2b", 0, 0, 0.25], ["Al", "4f", "1/3", "2/3", 0.1222], ["B", "2a", 0, 0, 0], ["C", "2c", "1/3", "2/3", 0.25], ["C", "4e", 0, 0, 0.091]], "relaxed_in": "r²SCAN", "starting_structure": "a calculated one from the Materials Project"}, "ground_state": {"method": "r²SCAN", "program": "dft", "energy_above_hull_meV_per_atom": 6, "magnetic_order": "none"}, "notes_on_the_results": {"notes": ["The k-mesh may be coarse for the vibrations. It wasn't refined further, since a small error in their forces would change the static permittivity by under 4%.", "Of the 8.70 that the ions add to the mean permittivity, 5.02 comes from the vibration at 178 cm⁻¹ (kinetic energy 75% Al and 19% C) and 0.93 from that at 655 cm⁻¹ (67% C, 18% B and 14% Al). The polar vibrations' mean frequency, weighted by what each adds and taken over inverse squares, is 227 cm⁻¹.", "The lowest optical vibration's kinetic energy is 68% Al and 32% C, and the highest one's 66% B and 34% C.", "The structure's symmetry forbids piezoelectricity.", "The remaining notes are on the crystal's structure and ground state.", "The crystal lies 6 meV per atom above another structure of this formula, one from the Materials Project in space group P6_3cm."]}, "run_times": {"this_property": ["r²SCAN DFPT Γ-point phonons, permittivity and Born charges with their ground state (14 atoms, 128 k-points, further k-points of its own for the field's response): 13 s on 16 vCPUs (AMD EPYC)."]}}